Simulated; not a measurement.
{"formula": "TaNiIrAl", "space_group": "F-43m", "property": "magnetic ordering temperature, exchange couplings and magnons", "method": {"name": "r²SCAN linear response, with a classical Monte Carlo", "program": "The DFT code and UppASD 6.0.2"}, "notes": ["The spins are turned slightly, with all the electrons free to relax, and the energy is mapped on E = −Σ J e·e over pairs of unit vectors, so a positive J favours parallel spins.", "The model leaves out anisotropy, which can hold a collinear order against a small gain.", "The Curie–Weiss temperature is much rougher than an ordering temperature, and can have the wrong sign where couplings compete.", "A coupling's neighbours are the number of such pairs that an atom of its first site has, on average.", "The values leave out spin–orbit coupling.", "The remaining notes are on the crystal's structure and ground state.", "r²SCAN can give a metal moments that are too large, or that the real one lacks, and can choose the wrong order."], "caution": "Some of these results are doubtful; see the notes after them.", "structure": {"cell": {"a": 6.114}, "sites": [["Ta", "4a", 0, 0, 0], ["Ni", "4c", 0.25, 0.25, 0.25], ["Ir", "4d", 0.75, 0.75, 0.75], ["Al", "4b", 0.5, 0.5, 0.5]], "relaxed_in": "r²SCAN", "starting_structure": "a calculated one from the Alexandria database"}, "values": {"curie_temperature_K": null, "mean_field_temperature_K": null, "curie_weiss_temperature_K": 165, "model_keeps_the_order": false, "magnon_bandwidth_meV": null, "mean_spins_with_what_they_induce_μB": {"Ni": 0.93}, "chief_couplings": [{"pair": "Ni–Ni", "distance_Å": 4.32, "neighbours": 12, "J_meV": 3.7}, {"pair": "Ni–Ni", "distance_Å": 6.11, "neighbours": 6, "J_meV": 3.17}, {"pair": "Ni–Ni", "distance_Å": 7.49, "neighbours": 24, "J_meV": 0.31}, {"pair": "Ni–Ni", "distance_Å": 8.65, "neighbours": 12, "J_meV": -1.33}, {"pair": "Ni–Ni", "distance_Å": 9.67, "neighbours": 24, "J_meV": -0.15}, {"pair": "Ni–Ni", "distance_Å": 12.23, "neighbours": 6, "J_meV": -2.21}, {"pair": "Ni–Ni", "distance_Å": 18.34, "neighbours": 6, "J_meV": 0.36}, {"pair": "Ni–Ni", "distance_Å": 18.34, "neighbours": 24, "J_meV": -0.02}]}, "ground_state": {"method": "r²SCAN", "program": "dft", "energy_above_hull_meV_per_atom": 82, "magnetic_order": "ferromagnetic"}, "notes_on_the_results": {"notes": ["In this calculation it is a metal. The moments on Ta (0.19 μB) and Ir (0.17 μB) count as induced, and not as spins. Induced moments are by Hirshfeld's partitioning.", "All of one atom's couplings add up to: Ni +42.7 meV. The model fades them out between 12 and 24 Å, and each sum is of the faded ones, though the chief couplings are given whole.", "Cooled in UppASD, the model ends in a spiral with a period of about 21 Å, 1.8 meV per spin below this order. That gain is 7.8% of the cooled state's energy. In that state the Ni–Ni pairs at 8.65 Å that are parallel in this order have a mean cosine of +0.25, and the Ni–Ni pairs at 12.23 Å that are parallel in this order have a mean cosine of −0.50.", "In a classical Monte Carlo (UppASD) the cooled state orders at 101 K, against 179 K in mean field. Since that state isn't the collinear order that was calculated, neither of its temperatures is given as a value. Couplings from small turns may not hold so far from the calculated order, so they suggest only that turning some spins would lower it. Moments this small change their size as they turn, which the model leaves out, so the temperatures may be wrong by a factor of two or more.", "The response is on a k-mesh of 1,728 points, with a smearing of 0.1 eV.", "A metal's distant couplings converge slowly. In our test on 142 metals of up to 16 atoms, by the force theorem, a k-mesh 1.5 times as fine, with the couplings faded out by 36 Å, changed the mean-field temperature by a median 1%. It changed those stiffnesses and magnon speeds that we would give as values by a median 3%, and one in ten by over 14%, and it reversed the order's stability against small turns in 9 of the metals."]}, "run_times": {"this_property": ["r²SCAN single point (4 atoms, 7×7×7 k-mesh, spin-polarised, light settings): 10 s on 4 vCPUs (Intel Xeon).", "r²SCAN single point with exchange couplings (4 atoms, 12×12×12 k-mesh, spin-polarised): 8.6 min on 8 vCPUs (Intel Xeon).", "UppASD, classical Heisenberg Monte Carlo temperature scan with the model's ground state (1 spin and 479 couplings per cell, supercells of some thousands of spins): 12 min on 2 vCPUs (Intel Xeon).", "Together these used 94 vCPU-minutes."]}}